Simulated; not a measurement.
{"formula": "HfMo2O8", "space_group": "C2/c", "property": "a calculation that gave no result", "of": {"calculation": "a search for hops in a learned potential", "settings": {"ion": "O", "by": "vacancy"}}, "method": {"name": "a search for hops in a learned potential, for the crystal as relaxed in r²SCAN", "program": "UPET 0.3.1, and the DFT code"}, "notes": ["The remaining notes are on the crystal's structure and ground state.", "In a wide-gap oxide of Ti, V, Nb, Ta, Mo or W, the gap in r²SCAN is typically 0 to 15% below the measured edge of absorption, by our tests."], "structure": {"cell": {"a": 11.453, "b": 7.882, "c": 7.444, "beta": 122.28}, "sites": [["Hf", "4e", 0, 0.0192, 0.25], ["Mo", "8f", 0.2179, 0.278, 0.7577], ["O", "8f", 0.0931, 0.1127, 0.58], ["O", "8f", 0.1333, 0.4629, 0.6639], ["O", "8f", 0.1451, 0.2034, 0.2873], ["O", "8f", 0.1534, 0.1644, 0.9381]], "relaxed_in": "r²SCAN", "starting_structure": "a calculated one from the Materials Project"}, "ground_state": {"method": "r²SCAN", "program": "dft", "energy_above_hull_meV_per_atom": 0, "magnetic_order": "none"}, "notes_on_the_results": {"notes": ["No barrier is given for O by vacancies, since the search in the learned potential failed to reach the saddle of a hop that may decide the barrier, and a second search, in PET-OMat, gave no sound path either. So DFT had no sound path to calculate. The search ran in the learned potential PET-MAD, in a supercell of 88 atoms that repeats every 10.8 Å, with the crystal's lattice held. The vacancy and its saddles were then relaxed again in a cell of 264 atoms (13.1 Å), whose energies are given. The potential has no notion of charge. The vacancy is lowest at O2 (1 atom of Mo has moved 1.1 Å). It is 0.49 eV higher when split, with one O between two empty sites, O4 and O4, that lie 2.32 Å apart (that O has 2 Mo at 1.89 Å and 8 O at 2.77 to 3.22 Å); 0.49 eV higher at O4; and 0.52 eV higher when split, with one O between two empty sites, O1 and O4, that lie 2.41 Å apart (that O has 1 Mo at 1.79 Å and 1 Hf at 2.12 Å). A plain vacancy at O1 or O3 isn't stable. Energies are counted from the vacancy's lowest form. The vacancy's lowest hops are one from O2 to O4, in which 2 atoms move together, by 2.91 and 2.41 Å, with its saddle at 0.69 eV (1.89 in the smaller cell); one from O2 to the split form on O1/O4, in which 3 atoms move together, by 2.77, 2.65 and 1.53 Å, at 0.74 eV (1.56 in the smaller cell); one from O2 to the split form on O1/O4, in which 2 atoms move together, by 2.91 and 1.53 Å, at 0.75 eV (1.89 in the smaller cell); one from O2 to the split form on O1/O4, in which 3 atoms move together, by 2.70, 2.65 and 1.53 Å, at 1.33 eV; one from O2 to the split form on O1/O4, in which 2 atoms move together, by 3.04 and 0.88 Å, at 1.36 eV. Of 80 candidate hops, 42 were followed to a saddle. As the potential relaxes them, without DFT, the hops that it followed to a saddle cross the crystal in the bc plane at 1.33 eV, which is at best an upper limit. That figure doesn't count as a value. Halfway along, and roughly relaxed by the potential in the smaller cell, 3 hops whose saddles weren't reached lie at 0.84 eV, 0.88 eV and 1.58 eV. The search broke down there, so that is no result. One of their bands had its highest image at 4.66 eV when given up, which is no result either. The search was then repeated with PET-OMat as the potential. As the potential relaxes them, without DFT, the hops that it followed to a saddle cross the crystal in the bc plane at 1.21 eV, which fails a check and may be far off. That figure doesn't count as a value. Halfway along, and roughly relaxed by the potential in the smaller cell, one hop whose saddle wasn't reached lies at 1.08 eV. The search broke down there, so that is no result. Its band had its highest image at 1.20 eV when given up, which is no result either. Every barrier, place, length and energy here, but the perfect crystal's, comes from structures that the learned potential relaxed and DFT didn't. Fixed settings of the search for hops, unless a run says otherwise: BFGS relaxes the defect's forms to 0.015 eV/Å or for 150 steps, whichever comes first. A band starts with 5 to 9 images between its ends, and has springs of 1 eV/Å² and the improved tangent. FIRE moves it to 0.3 eV/Å or for 25 steps, and then, with its top image climbing and looser limits for the others, to 0.04 eV/Å or for 80 steps. A band that passes a resting place is split there. A top image that hasn't settled is then moved on its own, by BFGS. A hop is given up if its ends relax to other places, if over 0.12 eV/Å is left on its top image, or if an atom jumps over 2.2 Å between images. In a larger cell BFGS relaxes each form and saddle to 0.01 eV/Å or for 110 steps, with a saddle kept from moving along its band. Any band still running 120 minutes into the search is stopped, and so is any relaxation at 180 minutes. Within one search, any second potential only recalculates the energies, with no atom moved, and its figures aren't given here.", "In hindsight, the atoms don't move in step in the hops whose moves are 2.91 and 2.41 Å; and 2.77, 2.65 and 1.53 Å; and 2.91 and 1.53 Å; and 2.70, 2.65 and 1.53 Å, though they're said to move together. At the top of each path, at least one of them has under a third of the fastest one's pace, for the length of its move."]}, "run_times": {"this_calculation": ["The learned potential PET-MAD, relaxations and nudged elastic bands for a vacancy's hops (87 atoms, at least 42 paths, minima and saddles relaxed again with 263 atoms): 2.1 h on 16 vCPUs (Intel Xeon).", "The learned potential PET-OMat, relaxations and nudged elastic bands for a vacancy's hops (87 atoms, at least 33 paths, minima and saddles relaxed again with 263 atoms): 91 min on 16 vCPUs (Intel Xeon).", "Together these used 59 vCPU-hours."]}}